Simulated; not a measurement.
{"formula": "Ag2Cu2O3", "space_group": "I4_1/amd", "property": "effective masses", "method": {"name": "r²SCAN without spin–orbit coupling or phonons, as the bare bands' conductivity masses, averaged over each edge's carriers at 300 K", "program": "The DFT code and BoltzTraP2 26.3.1", "known_error": "We have no test on magnets, whose masses depend strongly on the functional."}, "notes": ["A carrier's mass is the harmonic mean over directions.", "The distance to the next band is the least at one k-point, among the states within 0.1 eV of the edge.", "The masses are averaged over magnetic domains.", "The moments are held in their order, which a real crystal may have lost at 300 K. Another order, even of nearly the same energy, can halve or double a heavy mass.", "The remaining notes are on the crystal's structure and ground state.", "r²SCAN binds monovalent Cu in oxides too weakly against divalent Cu and the metal, by about 0.1 eV for each Cu atom in our test against measurement. So it makes Cu₂O unstable against CuO and Cu, though the real one is stable.", "r²SCAN can choose the wrong magnetic order, or give one to a crystal that really has none."], "caution": "Some of these results are doubtful; see the notes after them.", "structure": {"origin_choice": 2, "cell": {"a": 5.871, "c": 10.719}, "sites": [["Ag", "8c", 0, 0, 0], ["Cu", "8d", 0, 0, 0.5], ["O", "4b", 0, 0.25, 0.375], ["O", "8e", 0, 0.25, 0.1372]], "relaxed_in": "r²SCAN", "starting_structure": "a measured one from the Crystallography Open Database"}, "values": {"electron_mass_mₑ": 2.2, "electron_masses_by_direction_mₑ": {"in the ab plane": 2.0, "along c": 3.1}, "electron_density_of_states_mass_mₑ": 1.7, "effective_density_of_conduction_states_at_300_K_per_cm3": 5.7e+19, "distance_to_the_next_conduction_band_of_its_spin_eV": 0.22, "hole_mass_mₑ": 2.5, "hole_masses_by_direction_mₑ": {"in the ab plane": 3.0, "along c": 1.9}, "hole_density_of_states_mass_mₑ": 3.7, "effective_density_of_valence_states_at_300_K_per_cm3": 1.8e+20, "distance_to_the_next_valence_band_of_its_spin_eV": 0.0}, "ground_state": {"method": "r²SCAN", "program": "dft", "energy_above_hull_meV_per_atom": 8, "magnetic_order": "antiferromagnetic"}, "notes_on_the_results": {"notes": ["The gap of these bands, 0.78 eV, is well under HSE06's, 2.27, but HSE06 can overstate the gaps of such compounds, so either may be the nearer.", "The magnetic cell is twice as large as the crystal's primitive cell. That folds the bands, so the next band can be the same one, brought from another wavevector.", "The remaining notes are on the crystal's structure and ground state.", "In its magnetic order, a distortion strains the crystal by up to 0.9% and shifts atoms by up to 0.02 Å, which is averaged out in the structure that is given.", "Without a U, the gap in r²SCAN of a compound with moments on an open d shell can be several times too narrow."]}, "run_times": {"this_property": ["r²SCAN single point with band energies, 7 runs (28 atoms, 128 k-points, spin-polarised): from 65 s (bands at 32 k-points) to 5.4 min (bands at 160 k-points) on 16 vCPUs, summing to 24 min.", "BoltzTraP2, band interpolation and Boltzmann transport (28 atoms, 18 bands, 414 irreducible k-points): 8 s on 4 vCPUs (AMD EPYC).", "Together these used 6.4 vCPU-hours."]}}